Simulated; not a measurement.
{"formula": "BaBPO5", "space_group": "P3_221", "property": "Seebeck coefficient against doping and temperature", "of": {"carriers": "electrons"}, "method": {"name": "Boltzmann equation at a constant relaxation time, on r²SCAN's bands with spin–orbit coupling", "program": "The DFT code and BoltzTraP2 26.3.1"}, "notes": ["BoltzTraP2 interpolated the bands from 69 k-points that symmetry leaves distinct, and misses further points near the edges by about 1 meV.", "Each mass is that of one parabolic band with as many electrons and the same conductivity or Seebeck coefficient.", "The values without an axis are for grains of all orientations side by side.", "While one sign of carrier conducts, the coefficient depends on how the relaxation time changes with energy, and not on its length. The second set of values has scattering in proportion to the density of states, which in doped crystals missed measurements by more, nearly always falling short, and sometimes had the wrong sign.", "The highest power factor is sought among the dopings of 10¹⁷ to 10²¹ per cm³ that give the coefficient the carriers' own sign, and leave the Fermi level within 0.5 eV of the gap.", "Doping only moves the Fermi level in the static crystal's bands, which is crude at 10²¹ per cm³. Phonon drag and polarons are left out, and whether the crystal can be so doped or so heated isn't calculated.", "The remaining notes are on the crystal's structure and ground state.", "The gap in r²SCAN is typically 20 to 30% too narrow, by our tests."], "caution": "Some of these results are doubtful; see the notes after them.", "structure": {"cell": {"a": 7.136, "c": 6.996}, "sites": [["Ba", "3a", 0.3939, 0, "2/3"], ["B", "3a", 0.9069, 0, "2/3"], ["P", "3b", 0.3891, 0, "1/6"], ["O", "3b", 0.9596, 0, "1/6"], ["O", "6c", 0.1391, 0.3216, 0.9633], ["O", "6c", 0.1433, 0.5702, 0.7006]], "relaxed_in": "r²SCAN", "starting_structure": "a measured one from the Crystallography Open Database"}, "values": {"net_doping_per_cm3": [1e+18, 1e+19, 1e+20, 1e+21], "seebeck_coefficient_microvolt_per_K": {"300 K": [-402, -212, -68, null], "600 K": [-493, -297, -123, null], "900 K": [-545, -348, -163, null]}, "seebeck_coefficient_with_scattering_by_density_of_states_microvolt_per_K": {"300 K": [-353, -168, -43, null], "600 K": [-443, -249, -85, null], "900 K": [-494, -298, -118, null]}, "seebeck_coefficient_by_axis_microvolt_per_K": {"a": {"300 K": [-403, -212, -68, null], "600 K": [-493, -297, -123, null], "900 K": [-546, -349, -164, null]}, "c": {"300 K": [-402, -211, -69, null], "600 K": [-492, -297, -123, null], "900 K": [-544, -347, -162, null]}}, "conductivity_over_relaxation_time_1e18_per_ohm_m_s": {"300 K": [0.056, 0.56, 5.3, null], "600 K": [0.054, 0.54, 5.2, null], "900 K": [0.052, 0.51, 4.9, null]}, "conductivity_over_relaxation_time_by_axis_1e18_per_ohm_m_s": {"a": {"300 K": [0.057, 0.57, 5.4, null], "600 K": [0.055, 0.55, 5.3, null], "900 K": [0.052, 0.52, 5.0, null]}, "c": {"300 K": [0.054, 0.54, 5.1, null], "600 K": [0.052, 0.52, 5.0, null], "900 K": [0.05, 0.49, 4.7, null]}}, "fermi_level_above_the_conduction_band_bottom_eV": {"300 K": [-0.06, 0.01, 0.15, null], "600 K": [-0.17, -0.04, 0.14, null], "900 K": [-0.3, -0.12, 0.11, null]}, "conductivity_mass_in_electron_masses": {"300 K": [0.5, 0.51, 0.53, null], "600 K": [0.52, 0.52, 0.54, null], "900 K": [0.55, 0.55, 0.57, null]}, "seebeck_mass_in_electron_masses": {"300 K": [0.49, 0.49, 0.5, null], "600 K": [0.5, 0.5, 0.5, null], "900 K": [0.5, 0.5, 0.5, null]}, "highest_power_factor_over_relaxation_time_1e10_W_per_m_K2_s": {"300 K": 2.9, "600 K": 7.9, "900 K": 13}, "doping_at_that_power_factor_per_cm3": {"300 K": 3e+19, "600 K": 8e+19, "900 K": 1e+20}, "seebeck_coefficient_at_that_power_factor_microvolt_per_K": {"300 K": -129, "600 K": -136, "900 K": -150}, "gap_of_these_bands_eV": 6.4}, "ground_state": {"method": "r²SCAN", "program": "dft", "energy_above_hull_meV_per_atom": 0, "magnetic_order": "none"}, "notes_on_the_results": {"notes": ["The bands have a gap of 6.40 eV, against a gap of 6.40 eV without spin–orbit coupling.", "Within 0.3 eV of their bottom, the conduction bands have minima at Γ (one valley).", "A null Seebeck coefficient at one doping is where the Fermi level would lie over 0.5 eV beyond the gap, which wasn't calculated."], "on_the_method": {"known_error": "In our only tests with gaps over 1 eV in r²SCAN, on three oxides and TiCoSb, whose gaps reach 2.2 eV, it fell short of all 14 measured coefficients, typically by a third."}}, "run_times": {"this_property": ["r²SCAN+SOC single point with band energies, 3 runs (24 atoms, 48 k-points): from 30 s (bands at 12 k-points) to 85 s (bands at 61 k-points) on 16 vCPUs (AMD EPYC), summing to 2.6 min.", "BoltzTraP2, band interpolation and Boltzmann transport (24 atoms, 24 bands, 69 irreducible k-points): 5 s on 4 vCPUs (AMD EPYC).", "BoltzTraP2, band interpolation and search for valleys (24 atoms, 24 bands, 69 irreducible k-points): 2 s on 4 vCPUs (AMD EPYC).", "Together these used 42 vCPU-minutes."]}}